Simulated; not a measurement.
{"formula": "Ni3Si", "space_group": "Pm-3m", "property": "relaxed structure and ground state", "method": {"name": "rVV10", "program": "VASP 6.6.1", "in_general": "The crystal is relaxed with density functional theory in VASP, a plane-wave PAW code, using rVV10, a nonlocal van der Waals functional, with spin. DFT starts from a learned potential's guess (PET-MAD or PET-OMat) where that lies near the starting structure, and from the starting structure too where the guess goes far. A few collinear magnetic orders are tried wherever a moment survives, and the relaxation keeps the starting symmetry unless such an order lowers it. All this is at 0 K, for perfectly ordered crystals, without zero-point energy, spin–orbit coupling or a Hubbard U. VASP gives the energies, forces and stresses, and our own optimiser moves the atoms and the cell, with the stress corrected for the finite cutoff."}, "structure": {"cell": {"a": 3.524}, "sites": [["Ni", "3c", 0, 0.5, 0.5], ["Si", "1a", 0, 0, 0]], "relaxed_in": "rVV10", "starting_structure": "a calculated one from the Materials Project", "before_relaxation": {"space_group": "Pm-3m", "cell": {"a": 3.464}, "sites": [["Ni", "3c", 0, 0.5, 0.5], ["Si", "1a", 0, 0, 0]]}}, "values": {"volume_Å3_per_atom": 10.94, "density_g_per_cm3": 7.75, "formation_energy_eV_per_atom": -0.39, "band_gap_eV": 0.0, "magnetic_order": "none"}, "notes_on_the_results": {"notes": ["Relaxed Ni₃Si: space group Pm-3m, 4 atoms in the primitive cell, 10.94 Å³ per atom, 7.75 g/cm³", "Neighbours: Ni has 8 Ni at 2.49 Å and 4 Si at 2.49 Å [cuboctahedron]. Si has 12 Ni at 2.49 Å [cuboctahedron]. The shortest Si–Si distance is 3.52 Å.", "Formation energy: −0.390 eV per atom, from ferromagnetic fcc Ni (space group Fm-3m) and Si (space group Fd-3m).", "Magnetism: no moments. No lower state came from starting with parallel spins.", "Band gap (rVV10): none, so it is a metal. The density of states at the Fermi level, averaged over about 0.1 eV, is 0.52 per eV per atom."]}, "run_times": {"this_calculation": ["VASP, rVV10 single point, 4 runs (4 atoms, light settings): from 14 s (5×5×5 k-mesh, spin-polarised) to 42 s (9×9×9 k-mesh, spin-polarised) on 16 vCPUs, summing to 1.8 min.", "The learned potential PET-OMat, finite-difference Hessian to precondition DFT's relaxation, 2 runs (4 atoms): 4 to 5 s each on 4 vCPUs (AMD EPYC).", "VASP, rVV10 relaxation, 2 runs (4 atoms, 3 steps): 53 s (500 k-points) and 1.7 min (2,916 k-points) on 16 vCPUs (AMD EPYC).", "VASP, rVV10 single point with band energies (4 atoms, 11×11×11 k-mesh, bands at 118 k-points): 43 s on 16 vCPUs (AMD EPYC).", "Together these used 82 vCPU-minutes."]}}